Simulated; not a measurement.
{"formula": "Na2MgUSe4", "space_group": "P2/m", "property": "band gap", "method": {"name": "HSE06, without phonons or spin–orbit coupling", "program": "dft", "known_error": "We have no test on such magnets, and in our tests on four magnetic dioxides of actinides HSE06 missed the measured gap by 0.3 eV on average."}, "notes": ["The least direct gap is taken within one spin.", "HSE06 with spin–orbit coupling isn't set up here for magnets.", "Spin–orbit coupling, which is left out, splits a partly filled f shell, and may change this gap markedly.", "Coordinates of k are in the reciprocal axes of the conventional cell.", "The remaining notes are on the crystal's structure and ground state.", "A partly filled 5f shell has several states in r²SCAN, and a calculation can end in one that is up to 0.1 eV per atom above the lowest, with another gap and another ranking of the magnetic orders.", "The ground state's moments on uranium are the spins alone, without the orbital moments that spin–orbit coupling brings. The real moments on uranium, and their order, may be quite different, or they may vanish.", "r²SCAN puts the filled 5f levels of uranium too high and the empty ones too low, so the real gap may be much wider than r²SCAN's.", "r²SCAN+rVV10 can choose the wrong magnetic order, or give one to a crystal that really has none."], "caution": "The crystal's structure or ground state is in some doubt; see the notes after the results.", "values": {"band_gap_eV": 2.26, "gap_type": "indirect", "valence_top_at": "Γ", "conduction_bottom_at": "zone-boundary point k = (0, 0.5, 0.5)", "least_direct_gap_eV": 2.36, "least_direct_gap_at": "Γ", "band_gap_with_spin_orbit_eV": null}, "structure": {"cell": {"a": 6.901, "b": 4.113, "c": 7.242, "beta": 108.83}, "sites": [["Na", "1a", 0, 0, 0], ["Na", "1e", 0.5, 0.5, 0], ["Mg", "1f", 0, 0.5, 0.5], ["U", "1g", 0.5, 0, 0.5], ["Se", "2m", 0.2379, 0, 0.7228], ["Se", "2n", 0.2503, 0.5, 0.2662]], "relaxed_in": "r²SCAN+rVV10", "starting_structure": "a calculated one from the Alexandria database"}, "ground_state": {"method": "r²SCAN+rVV10", "program": "dft", "energy_above_hull_meV_per_atom": 16, "band_gap_eV": 0.45, "magnetic_order": "ferromagnetic", "kind_of_order_is_decided_in_this_method": false}, "notes_on_the_results": {"notes": ["Both edges belong to the majority spin.", "The remaining notes are on the crystal's structure and ground state.", "The magnetic order is undecided, since the states that were compared may fill their orbitals differently."]}, "run_times": {"this_property": ["HSE06 single point with band energies, 2 runs (8 atoms, 45 k-points, bands at 8 k-points, spin-polarised): 4.6 to 12 min each on 16 vCPUs (Intel Xeon).", "PBEsol+U single point, 3 runs (8 atoms, 18 k-points, spin-polarised): 14 to 89 s each on 4 vCPUs (Intel Xeon), summing to 2.3 min.", "PBEsol+U search for the lowest filling of the orbitals (8 atoms, 18 k-points, spin-polarised, light settings): 5.5 min on 4 vCPUs (Intel Xeon).", "Together these used 4.8 vCPU-hours."]}}